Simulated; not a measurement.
{"formula": "K3SnGe2Br9", "space_group": "P-3m1", "property": "Bader charges", "method": {"name": "r²SCAN+rVV10, with Bader's analysis of the density", "program": "our DFT code", "known_error": "In our tests on over 100 crystals, our DFT code's and VASP's mean charges of an element differed by 0.01 e in the median, and by about 0.3 e at most, in perchlorates, where our DFT code's match a calculation with all the electrons."}, "notes": ["A Bader charge is not an oxidation state: in a salt it's usually smaller, and in an alloy it also counts how the atoms share the space.", "Our own script averages the atoms' charges, and gives any maximum of the density on a bond between two like atoms of a non-metal or metalloid to those atoms.", "The values leave out spin–orbit coupling.", "The remaining notes are on the crystal's structure and ground state.", "The ground state's two gaps alone don't show whether spin–orbit coupling has inverted the bands.", "With spin–orbit coupling a gap in r²SCAN+rVV10 is usually too narrow, unless the bands are inverted, so it needn't be nearer the real one than the gap without."], "caution": "The crystal's structure or ground state is in some doubt; see the notes after the results.", "structure": {"cell": {"a": 7.777, "c": 9.783}, "sites": [["K", "1a", 0, 0, 0], ["K", "2d", "1/3", "2/3", 0.2798], ["Sn", "1b", 0, 0, 0.5], ["Ge", "2d", "1/3", "2/3", 0.8344], ["Br", "3e", 0.5, 0, 0], ["Br", "6i", 0.1685, 0.8315, 0.679]], "relaxed_in": "r²SCAN+rVV10", "starting_structure": "a calculated one from the Alexandria database"}, "values": {"mean_charges_e": {"K": 0.91, "Sn": 1.2, "Ge": 0.99, "Br": -0.65}, "mean_basin_volumes_Å3": {"K": 26.1, "Sn": 21.5, "Ge": 16.5, "Br": 41.0}}, "ground_state": {"method": "r²SCAN+rVV10", "program": "our DFT code", "energy_above_hull_meV_per_atom": 71, "magnetic_order": "none"}, "notes_on_the_results": {"notes": ["The basins leave out 2% of the cell, where the density is under 0.001 electrons per bohr³.", "The remaining notes are on the crystal's structure and ground state.", "In r²SCAN+rVV10, a gap as narrow as this crystal's is often half the real one, or less."]}, "run_times": {"this_property": ["Our DFT code, r²SCAN+rVV10 single point with Bader charges (15 atoms, 100 k-points): 42 s on 4 vCPUs (Intel Xeon)."]}}